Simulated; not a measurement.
{"formula": "HfSnAs2", "space_group": "P-6m2", "property": "band gap", "method": {"name": "HSE06, without phonons or spin–orbit coupling, but for the values that name the coupling", "program": "dft", "known_error": "In our tests HSE06 closed several narrow gaps, of up to 0.3 eV, and an optical one of 0.75 eV. A zero can also be false where the real crystal has a lower symmetry."}, "notes": ["The remaining notes are on the crystal's structure and ground state.", "r²SCAN puts grey tin, the reference for Sn, about 0.1 eV per atom too far below white tin, the metal (against the real difference in Mehl et al., arXiv:2010.07168). So a metal's formation energy can be about 0.1 eV too high for each Sn atom, as our fit to measured intermetallics also finds, with a wide scatter. That changes its energy above the hull only where elemental Sn is a competing phase."], "structure": {"cell": {"a": 3.877, "c": 14.197}, "sites": [["Hf", "2g", 0, 0, 0.3827], ["Sn", "2h", "1/3", "2/3", 0.1244], ["As", "1a", 0, 0, 0], ["As", "1d", "1/3", "2/3", 0.5], ["As", "2i", "2/3", "1/3", 0.2788]], "relaxed_in": "r²SCAN", "starting_structure": "a calculated one from the Open Quantum Materials Database"}, "values": {"band_gap_eV": 0.0, "band_gap_with_spin_orbit_eV": 0.0}, "ground_state": {"method": "r²SCAN", "program": "dft", "energy_above_hull_meV_per_atom": 88, "band_gap_eV": 0.0, "band_gap_with_spin_orbit_eV": 0.0, "magnetic_order": "none"}, "notes_on_the_results": {"notes": ["When HSE06 is made self-consistent with spin–orbit coupling, there is still no gap."]}, "run_times": {"this_property": ["HSE06 single point with band energies (8 atoms, 98 k-points, bands at 4 k-points): 51 s on 16 vCPUs (Intel Xeon).", "r²SCAN+SOC single point with band energies (8 atoms, 243 k-points, with a search for the band edges over many further k-points): 15 s on 16 vCPUs (AMD EPYC).", "HSE06+SOC single point with band energies (8 atoms, 98 k-points, bands at 4 k-points): 6.9 min on 32 vCPUs (Intel Xeon).", "Together these used 4.0 vCPU-hours."]}}